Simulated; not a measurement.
{"formula": "(O2)RhF6", "space_group": "P-1", "property": "relaxed structure and formation energy", "method": {"name": "r²SCAN+rVV10", "program": "dft", "known_error": "On crystals of molecules or chains in our tests, it missed measured formation enthalpies by 0.07 eV per atom and volumes by 3% on average; but in 131 F-rich crystals, r²SCAN+rVV10, mostly without a U, made every volume smaller than the measured one, by 6% on average. Its competing phases and elements may have used any of our builds. Put on one zero, their energies agreed within 0.13 meV per atom in nine of ten, but about one magnetic run in fifty ended in another state."}, "notes": ["The hull is built from a list of measured and predicted phases of these elements, in the same method. Most of those were relaxed by a learned potential and then loosely by DFT, which in a few left the potential's cell as it was.", "In our tests the cohesive energies of 22 transition metals missed by 0.4 eV per atom on average, and a compound carries its elements' errors in proportion.", "The cohesive energy is relative to free atoms, and not to free molecules.", "A label such as F1 counts that element's sites, in the structure's order.", "The formation energy is relative to fcc Rh, O₂ molecules and F₂ molecules.", "Our list of phases has no other structure of this formula, so none was compared.", "The calculation leaves out spin–orbit coupling, which is strong on Rh, and can change or remove the moments, and with them the order and any gap.", "r²SCAN+rVV10 can give a metal moments that are too large, or that the real one lacks, and can choose the wrong order."], "caution": "Some of these results are doubtful; see the notes after them.", "structure": {"cell": {"a": 4.801, "b": 4.832, "c": 5.178, "alpha": 91.05, "beta": 90.39, "gamma": 99.62}, "sites": [["Rh", "1a", 0, 0, 0], ["O", "2i", 0.576, 0.6064, 0.5174], ["F", "2i", 0.1126, 0.7147, 0.8101], ["F", "2i", 0.1284, 0.8571, 0.2973], ["F", "2i", 0.3486, 0.2211, 0.9569]], "relaxed_in": "r²SCAN+rVV10", "before_relaxation": {"source": "a calculated one from the Materials Project", "space_group": "P-1", "cell": {"a": 4.925, "b": 5.19, "c": 5.239, "alpha": 92.16, "beta": 99.8, "gamma": 102.52}, "sites": [["Rh", "1a", 0, 0, 0], ["O", "2i", 0.4244, 0.5472, 0.5558], ["F", "2i", 0.0613, 0.7016, 0.8385], ["F", "2i", 0.1936, 0.9287, 0.3137], ["F", "2i", 0.333, 0.1981, 0.9251]]}}, "values": {"formation_energy_eV_per_atom": -1.174, "energy_above_hull_meV_per_atom": 0, "cohesive_energy_eV_per_atom": 3.05, "band_gap_eV": 0.0, "states_at_fermi_level_per_eV_per_atom": 0.27, "unenhanced_sommerfeld_coefficient_mJ_per_K2_per_mol_of_atoms": 0.65, "density_g_per_cm3": 3.49, "volume_Å3_per_atom": 13.16, "magnetic_order": "ferrimagnetic", "kind_of_order_is_decided_in_this_method": true, "net_moment_μB_per_formula_unit": 1.0, "dimensions_of_bonding": 0, "is_polar": false, "nearest_neighbours_Å": {"O–O": 1.17, "Rh–F": 1.83}, "neighbours": {"Rh": "6 F (2 at 1.83, 2 at 1.84 and 2 at 1.85 Å) [RhF₆ octahedron]", "O": "1 O at 1.17 Å", "F1": "1 Rh at 1.83 Å", "F2": "1 Rh at 1.84 Å", "F3": "1 Rh at 1.85 Å"}, "lowest_mixture_of_other_formulas": [{"formula": "RhF6", "space_group": "Pnma", "share_of_atoms": 0.778, "formation_energy_eV_per_atom": -1.445, "structure_is_from": "the Materials Project"}, {"formula": "O2", "space_group": "C2/m", "share_of_atoms": 0.222, "formation_energy_eV_per_atom": -0.068, "structure_is_from": "the Materials Project"}], "energy_above_that_mixture_meV_per_atom": -35}, "measured": ["Measured: volume 12.90 Å³/atom (diffraction)."], "notes_on_the_results": {"notes": ["A learned potential took the first steps in at least one of the crystal's relaxations, and DFT finished the one that gave this structure. No distortion of lower symmetry was looked for, except any that an order of spins or orbitals brings, so the crystal may be unstable against one.", "The states at the Fermi level are averaged over about 0.1 eV. Its bands overlap so little that this average may be what gives it most of them, so they and the Sommerfeld coefficient are only rough.", "The crystal's relaxation moved far from the starting structure.", "The strongest bonds, judged by their lengths, form separate RhF₆ and O₂ groups, and the shortest contact between those is O–F at 2.62 Å.", "It has no gap, as the valence and conduction bands overlap, by at least 0.13 eV. The crystal's O₂ or O₃ groups have unpaired electrons, which r²SCAN+rVV10 spreads into a band. The superoxides of K, Rb and Cs are really insulators (Kováčik et al., 2012, arXiv:1206.1423), and this crystal may well be one too."]}, "run_times": {"relaxation_and_ground_state": ["r²SCAN+rVV10 single point, 2 runs (9 atoms, spin-polarised): 20 s (80 k-points) and 21 s (96 k-points) on 4 vCPUs (AMD EPYC).", "r²SCAN+rVV10 single point, 30 runs (light settings): from 7 s (9 atoms, 240 k-points) to 30 s (18 atoms, 120 k-points, spin-polarised) on 16 vCPUs (AMD EPYC), summing to 6.5 min.", "r²SCAN+rVV10 relaxation, 13 runs (spin-polarised): from 10 s (9 atoms, 120 k-points, 2 steps) to 2.1 min (18 atoms, 168 k-points, 24 steps) on 16 vCPUs (AMD EPYC), summing to 10 min.", "r²SCAN+rVV10 single point, 61 runs (spin-polarised, light settings): from 23 s to 4.0 min (both of those: 18 atoms, 96 k-points) on 4 vCPUs (Intel Xeon), summing to 74 min.", "r²SCAN+rVV10 single point, 10 runs (spin-polarised): from 34 s (18 atoms, 360 k-points) to 9.6 min (18 atoms, 980 k-points) on 16 vCPUs (Intel Xeon), summing to 18 min.", "r²SCAN+rVV10 relaxation, 10 runs (spin-polarised): from 30 s (9 atoms, 320 k-points, 9 steps) to 2.3 min (9 atoms, 336 k-points, 15 steps) on 16 vCPUs (Intel Xeon), summing to 11 min.", "r²SCAN+rVV10 single point with band energies (9 atoms, 720 k-points, bands at 916 k-points, spin-polarised): 2.1 min on 16 vCPUs (Intel Xeon).", "r²SCAN+rVV10 single point with band energies, 3 runs (9 atoms, 720 k-points, spin-polarised): from 99 s (bands at 14 k-points) to 3.4 min (bands at 30 k-points) on 4 vCPUs (Intel Xeon), summing to 6.9 min.", "Together these used 18 vCPU-hours."]}}